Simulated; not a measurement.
{"formula": "Tl2InCl5", "space_group": "C2/c", "property": "orbital make-up of the electronic states", "method": {"name": "r²SCAN+rVV10, with Löwdin's projections of the states", "program": "our DFT code", "known_error": "In our tests on 61 crystals, our DFT code and VASP agreed within 0.05 eV on a centre and 1 point on a share nine times in ten, but another choice of orbitals often changes a share by 10 to 60% of itself, and typically moves a centre by 0.1 eV, or by 0.3 for an early metal's d and 0.7 for a metal's p."}, "notes": ["Our DFT code projects the states on free atoms' orbitals, made orthogonal by Löwdin's method, and our own script averages over energy, so counts and shares are approximate.", "A shell's centre is the mean energy of the middle 80% of its filled states, over all its element's atoms, and its marks are the means around their 10% and 90% points. Its count includes its share of the bonds, so a formally empty shell has one too.", "Energies are from the valence-band top, and states are counted down to −17 eV. A shell may have gaps between its marks, so its centre is a mean and needn't be a level. Weight in a distant band can pull a mark far out, and the centre too.", "The shares of the highest filled and the lowest empty state are means over any states that are degenerate with them. Those within 0.3 eV can differ, since a flatter band nearby can outweigh that state.", "The rest of the states lies in shells that aren't named, such as most elements' outer s, or in no orbital, as between the atoms.", "These states are calculated without spin–orbit coupling, which would split In 5p and Tl 6p.", "The remaining notes are on the crystal's structure and ground state.", "Without spin–orbit coupling, the gap in r²SCAN+rVV10 of a halide of Tl or Pb is typically about 10% too narrow."], "structure": {"cell": {"a": 16.104, "b": 6.86, "c": 9.667, "beta": 122.87}, "sites": [["Tl", "8f", 0.1709, 0.5232, 0.4901], ["In", "4a", 0, 0, 0], ["Cl", "4e", 0, 0.8424, 0.25], ["Cl", "8f", 0.0609, 0.3133, 0.1466], ["Cl", "8f", 0.1743, 0.1132, 0.6242]], "relaxed_in": "r²SCAN+rVV10", "starting_structure": "a calculated one from the Alexandria database"}, "values": {"filled_shells": {"Tl 6s": {"electrons_per_atom": 1.9, "centre_eV": -2.72, "lower_mark_eV": -4.4, "upper_mark_eV": -0.2}, "Tl 6p": {"electrons_per_atom": 0.7, "centre_eV": null, "lower_mark_eV": null, "upper_mark_eV": -1.1}, "In 5s": {"electrons_per_atom": 0.8, "centre_eV": -6.38, "lower_mark_eV": -14.6, "upper_mark_eV": -4.0}, "In 5p": {"electrons_per_atom": 1.4, "centre_eV": null, "lower_mark_eV": null, "upper_mark_eV": -2.4}, "Cl 3p": {"electrons_per_atom": 5.4, "centre_eV": -1.74, "lower_mark_eV": -3.8, "upper_mark_eV": -0.5}}, "shares_within_0.3_eV_of_the_valence_band_top_percent": {"Cl 3p": 66, "Tl 6s": 30, "Tl 6p": 1, "the rest": 1}, "shares_within_0.3_eV_of_the_conduction_band_bottom_percent": {"In 5s": 45, "Cl 3p": 30, "Tl 6p": 12, "In 5p": 1, "Tl 6s": 1, "the rest": 11}, "shares_of_the_highest_filled_state_percent": {"Cl 3p": 64, "Tl 6s": 33, "Tl 6p": 2, "the rest": 1}, "shares_of_the_lowest_empty_state_percent": {"In 5s": 43, "Cl 3p": 27, "Tl 6p": 15, "Tl 6s": 2, "In 5p": 1, "the rest": 12}}, "ground_state": {"method": "r²SCAN+rVV10", "program": "our DFT code", "energy_above_hull_meV_per_atom": 18, "magnetic_order": "none"}, "notes_on_the_results": {"notes": ["Part of Tl 6p lies far down, among the s bands, which pull its lower mark down to −14.4 eV, and can pull its centre too, which comes out at −4.22 eV, so neither is given as a value.", "Part of In 5p lies far down, among the s bands, which pull its lower mark down to −14.3 eV, and can pull its centre too, which comes out at −7.23 eV, so neither is given as a value."]}, "run_times": {"this_property": ["Our DFT code, r²SCAN+rVV10 single point with density of states (16 atoms, 5×5×5 k-mesh, 10×10×10 k-mesh for the density of states): 1.8 min on 16 vCPUs (Intel Xeon)."]}}